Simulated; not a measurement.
{"material": "amorphous SiO₂/largely crystalline HfO₂ with an oxide layer of 50% Ge and 50% Lu, at 10.9×10¹⁴ cations/cm²", "family": "thinner and thicker dipole layers between amorphous silica and largely crystalline hafnia", "design": {"dopant": "Ge", "codopant": "Lu", "share": 50, "cations": 12}, "added_cations_1e14_per_cm2": {"Ge": 5.44, "Lu": 5.44}, "method": "Learned potentials made this structure. NEP89 quenched the two films, and PET-MAD relaxed them, and then, with every mass set to 25 u, melted the middle of the stack at 5000 K, held it at 3200 K for 4.5 ps, cooled it to 1400 K in 9 ps and then to 100 K, and relaxed it. r²SCAN at 500 eV (PAW, Γ point, dipole correction) then relaxed it for up to 12 steps, towards 0.12 eV/Å. Atoms tagged 0 stayed where the potentials put them, and those tagged 2 moved as one body. The undoped stacks' and crystalline oxides' values were calculated beforehand in the DFT code, with the same PAW files. A threshold shift is the vacuum step of a blank, which is the same stack with a layer of HfO₂, less this stack's. The blank's layer has as many cations as this one. What HSE06 adds to the blank is taken from a blank with eight. No cell was tested for whether bonds still join the silica to the hafnia.", "check_against_measurements": "At this dose the method failed its check. With La, Al and Y, mean shifts from the blank were 0.37 V off, where predicting no shift gives 0.29, though the three came out in the measured order. From the stack with no layer, which wasn't the check's zero, they were 0.20 V off. The measured values were interpolated or scaled from other doses, and the other elements and quantities are unchecked at this one. No measured shift was compared for Ge. No measured shift was compared for Lu.", "limits": "There is no silicon channel, gate metal or fixed charge, and the layer was put at the interface by hand. The potentials have no explicit long-range electrostatics. PET-MAD's energies favour large dipoles more than r²SCAN's do, so it probably exaggerates differences between layers. The slab's free faces can set its gap. The melt's height is fixed by an assumed volume for each oxide, which the added thickness mostly repeats.", "note": "This is one small glass. Its step scatters from glass to glass by 0.6 to 1.2 V, depending on the layer, so only the mean of many is a prediction. A state's shares are as the DFT code divides it among the atoms, and another division would give other shares.", "zero_of_the_shifts": "The blank only adds HfO₂ to HfO₂, which should shift nothing, yet its vacuum step lies 0.41 ± 0.05 V from that of the stack with no layer, for an unknown cause. So the zero of these shifts is unsure by about that much, and those from the blank were mostly more negative than the measured ones. This layer's mean shift is negative from the blank and positive from the stack with no layer, so the calculation doesn't show which way it moves a threshold.", "threshold_shift_of_all_cells_V": {"mean": -0.181, "standard_error": 0.082, "cells": 127, "mean_from_the_stack_with_no_layer": 0.219}, "r2SCAN": {"vacuum_step_hafnia_less_silica_eV": -1.715, "slab_gap_eV": 4.052, "highest_filled_state_shares": {"O": 0.95, "Si": 0.0, "Hf": 0.05, "Lu": 0.0, "Ge": 0.0}, "lowest_empty_state_shares": {"O": 0.56, "Si": 0.01, "Hf": 0.16, "Lu": 0.04, "Ge": 0.23}, "threshold_shift_V": 0.107, "largest_force_left_eV_per_angstrom": 1.46, "dopants": {"Ge": {"effective_coordination_number": 4.61, "oxygen_bond_angstrom": 1.813, "share_of_its_oxygens_on_Si": 0.28, "share_of_its_oxygens_on_Hf": 0.52}, "Lu": {"effective_coordination_number": 5.43, "oxygen_bond_angstrom": 2.197, "share_of_its_oxygens_on_Si": 0.42, "share_of_its_oxygens_on_Hf": 0.45}}, "Si_O_Si_bridges": 40, "oxygens_on_one_Si": 16, "O_O_bonds": 0}, "structure_from_the_learned_potentials": {"cell_angstrom": [10.5, 10.5, 31.0], "elements": "O Si O O O O Si O O O Si O O O Si O O Si O Si O Si O O O Si O Si Si O Si Si O O O O Si O O O O O Si O O O O O Si Si Si Si O O O O O O O O Si O O Si Si Si O O Si O Si O Hf O O O Hf Hf Hf O O O Hf Hf O O O Hf Hf O O Hf O O O O Hf O O Hf Hf Hf O O O O O O Hf O Hf O O O O O Hf O Hf Hf O Hf O Hf O O O O O O Hf O Hf O O O O O Hf Hf O O O O O Lu O Lu Lu O O O O O O O Ge O O O O Ge Lu Lu Ge Lu Ge O O O Ge O O Ge O O O", "tags": "101011110110010110111010100010111101110000100001001010100100000101101100222222211122122112121111122112221122211121212121212121212211221212111211111111111111111111111111111111111", "positions_angstrom": [[8.098, 0.322, 11.47], [9.276, 6.598, 9.202], [2.752, 7.678, 10.835], [2.996, 5.014, 5.485], [8.193, 2.87, 11.12], [10.404, 0.201, 12.778], [0.036, 4.718, 13.765], [2.046, 0.725, 13.972], [1.563, 6.036, 7.216], [8.919, 6.225, 10.757], [1.422, 0.712, 12.447], [9.256, 2.443, 7.77], [2.486, 1.594, 9.21], [3.403, 8.242, 13.84], [8.118, 1.306, 7.659], [10.043, 1.323, 9.92], [6.753, 7.105, 11.663], [5.619, 5.34, 8.756], [3.655, 7.481, 16.744], [3.298, 9.169, 10.799], [8.416, 6.944, 13.632], [3.418, 9.474, 7.739], [2.929, 5.404, 14.573], [8.483, 7.932, 8.684], [1.759, 9.165, 18.1], [4.455, 5.193, 6.188], [5.246, 6.572, 5.826], [1.819, 4.564, 6.552], [4.671, 9.105, 13.309], [4.248, 5.209, 7.846], [10.326, 6.825, 16.154], [1.021, 2.146, 9.888], [3.633, 2.832, 14.526], [9.187, 4.029, 13.283], [0.328, 7.123, 9.148], [6.767, 4.584, 12.46], [8.987, 9.962, 12.521], [4.607, 6.018, 12.758], [0.644, 3.569, 9.057], [4.739, 2.2, 7.902], [10.146, 8.079, 6.774], [4.772, 8.794, 7.163], [8.346, 7.169, 11.981], [6.522, 4.073, 8.237], [7.016, 1.912, 6.625], [3.622, 9.763, 9.342], [6.17, 6.789, 8.284], [4.685, 9.246, 11.71], [5.922, 2.996, 7.146], [5.887, 7.631, 6.91], [8.424, 1.457, 10.363], [8.675, 8.676, 7.258], [4.771, 0.149, 13.884], [8.685, 10.321, 7.307], [2.219, 10.142, 11.553], [0.257, 4.085, 6.449], [2.465, 3.141, 7.074], [9.17, 8.543, 11.78], [2.119, 8.528, 7.592], [7.323, 1.287, 9.073], [10.026, 3.853, 7.903], [3.101, 0.407, 7.006], [5.366, 3.873, 5.886], [5.856, 5.749, 11.806], [0.922, 7.451, 7.655], [7.839, 3.39, 12.638], [7.32, 2.253, 13.633], [9.201, 5.213, 8.303], [2.521, 3.912, 14.954], [5.358, 5.284, 10.327], [3.167, 1.871, 7.754], [7.318, 8.254, 6.42], [9.643, 2.445, 23.985], [8.288, 9.449, 25.446], [3.038, 5.945, 25.456], [8.288, 5.944, 25.447], [9.656, 5.944, 23.979], [6.987, 4.192, 25.085], [9.656, 9.446, 23.977], [6.89, 9.771, 21.561], [4.183, 9.301, 21.626], [5.907, 5.721, 18.212], [1.741, 7.695, 25.086], [6.993, 7.696, 25.077], [1.461, 5.744, 21.554], [8.23, 0.709, 23.495], [5.838, 2.447, 25.514], [7.686, 5.758, 17.49], [8.374, 0.772, 21.325], [2.98, 4.187, 23.504], [8.762, 7.279, 16.342], [1.734, 0.697, 25.093], [8.378, 5.197, 19.376], [1.694, 9.61, 21.156], [4.846, 0.796, 20.217], [6.317, 4.633, 20.975], [0.361, 3.978, 17.101], [0.586, 2.445, 25.515], [5.509, 4.193, 23.701], [2.634, 4.173, 21.49], [0.554, 2.102, 19.554], [4.404, 5.945, 23.983], [0.26, 4.193, 23.702], [5.848, 5.95, 25.505], [7.904, 1.168, 16.882], [0.692, 4.084, 19.142], [2.992, 7.697, 23.501], [5.508, 0.699, 23.701], [4.392, 2.446, 23.992], [8.593, 2.537, 19.516], [2.947, 0.692, 21.267], [1.159, 7.54, 19.988], [5.849, 9.444, 25.507], [9.06, 5.954, 21.776], [5.519, 7.697, 23.689], [1.627, 2.432, 21.337], [6.987, 0.698, 25.084], [9.487, 2.515, 21.855], [4.403, 9.447, 23.985], [0.213, 9.196, 19.568], [3.03, 2.448, 25.474], [2.56, 7.604, 21.413], [8.231, 4.186, 23.497], [8.224, 4.057, 21.23], [0.597, 5.949, 25.51], [9.37, 9.404, 21.868], [3.037, 9.448, 25.457], [4.083, 2.499, 21.926], [0.26, 0.7, 23.702], [2.979, 0.709, 23.506], [5.129, 5.975, 19.998], [4.045, 6.042, 21.85], [1.735, 4.192, 25.092], [8.28, 2.447, 25.464], [3.93, 4.201, 19.913], [0.271, 7.696, 23.692], [5.121, 1.285, 16.075], [8.243, 7.697, 23.492], [5.43, 2.806, 20.462], [8.05, 7.926, 21.398], [6.976, 2.265, 21.539], [0.596, 9.442, 25.508], [1.058, 3.531, 14.282], [0.214, 2.055, 17.534], [3.561, 7.266, 19.605], [0.929, 9.999, 16.222], [7.135, 9.246, 16.248], [6.79, 0.711, 14.849], [4.555, 6.701, 15.047], [2.799, 0.456, 16.386], [0.03, 6.084, 17.616], [2.38, 1.192, 19.3], [6.606, 6.449, 15.729], [6.212, 7.715, 20.389], [1.367, 2.085, 11.512], [9.134, 7.897, 19.716], [7.517, 7.848, 14.937], [0.71, 8.009, 15.605], [8.324, 3.891, 17.002], [2.216, 3.856, 16.569], [10.312, 5.37, 15.33], [5.578, 9.522, 20.333], [2.542, 6.65, 12.592], [4.204, 1.01, 17.966], [8.009, 9.986, 17.593], [10.372, 5.962, 19.904], [7.711, 2.537, 17.996], [8.236, 9.737, 13.967], [6.0, 2.539, 18.482], [4.602, 9.442, 18.649], [3.309, 8.286, 18.166], [0.666, 5.776, 12.791], [5.903, 8.343, 14.103], [3.629, 1.114, 14.93], [7.215, 10.182, 19.144], [9.991, 0.51, 20.07], [9.744, 9.689, 17.663]]}, "structure_after_r2SCAN": {"cell_angstrom": [10.5, 10.5, 31.0], "elements": "O Si O O O O Si O O O Si O O O Si O O Si O Si O Si O O O Si O Si Si O Si Si O O O O Si O O O O O Si O O O O O Si Si Si Si O O O O O O O O Si O O Si Si Si O O Si O Si O Hf O O O Hf Hf Hf O O O Hf Hf O O O Hf Hf O O Hf O O O O Hf O O Hf Hf Hf O O O O O O Hf O Hf O O O O O Hf O Hf Hf O Hf O Hf O O O O O O Hf O Hf O O O O O Hf Hf O O O O O Lu O Lu Lu O O O O O O O Ge O O O O Ge Lu Lu Ge Lu Ge O O O Ge O O Ge O O O", "tags": "101011110110010110111010100010111101110000100001001010100100000101101100222222211122122112121111122112221122211121212121212121212211221212111211111111111111111111111111111111111", "positions_angstrom": [[8.065, 0.427, 11.472], [9.276, 6.598, 9.202], [2.78, 7.66, 10.794], [2.996, 5.014, 5.485], [8.312, 2.956, 11.041], [10.403, 0.212, 12.716], [0.084, 4.745, 13.775], [1.991, 0.824, 13.821], [1.563, 6.036, 7.216], [8.926, 6.232, 10.747], [1.393, 0.733, 12.31], [9.256, 2.443, 7.77], [2.486, 1.594, 9.21], [3.464, 8.348, 13.678], [8.118, 1.306, 7.659], [10.058, 1.291, 9.89], [6.725, 7.183, 11.556], [5.619, 5.34, 8.756], [3.753, 8.041, 16.432], [3.288, 9.158, 10.761], [8.472, 7.104, 13.486], [3.418, 9.474, 7.739], [2.948, 5.608, 14.703], [8.483, 7.932, 8.684], [1.702, 9.611, 17.677], [4.455, 5.193, 6.188], [5.246, 6.572, 5.826], [1.819, 4.564, 6.552], [4.686, 9.268, 13.159], [4.248, 5.209, 7.846], [10.401, 7.171, 15.884], [1.016, 2.148, 9.843], [3.529, 3.019, 13.98], [9.281, 3.976, 13.316], [0.328, 7.123, 9.148], [6.92, 4.705, 12.384], [8.989, 10.005, 12.411], [4.682, 6.026, 12.779], [0.644, 3.569, 9.057], [4.739, 2.2, 7.902], [10.146, 8.079, 6.774], [4.772, 8.794, 7.163], [8.318, 7.252, 11.868], [6.522, 4.073, 8.237], [7.016, 1.912, 6.625], [3.622, 9.763, 9.342], [6.17, 6.789, 8.284], [4.705, 9.331, 11.57], [5.922, 2.996, 7.146], [5.887, 7.631, 6.91], [8.443, 1.51, 10.329], [8.675, 8.676, 7.258], [4.687, 0.337, 13.659], [8.685, 10.321, 7.307], [2.172, 10.125, 11.474], [0.257, 4.085, 6.449], [2.465, 3.141, 7.074], [9.113, 8.638, 11.583], [2.119, 8.528, 7.592], [7.323, 1.287, 9.073], [10.026, 3.853, 7.903], [3.101, 0.407, 7.006], [5.366, 3.873, 5.886], [5.901, 5.793, 11.77], [0.922, 7.451, 7.655], [7.928, 3.46, 12.559], [7.315, 2.311, 13.465], [9.201, 5.213, 8.303], [2.709, 4.052, 14.949], [5.348, 5.282, 10.328], [3.167, 1.871, 7.754], [7.318, 8.254, 6.42], [9.484, 2.998, 23.57], [8.129, 10.002, 25.03], [2.878, 6.498, 25.04], [8.129, 6.497, 25.032], [9.497, 6.497, 23.563], [6.827, 4.745, 24.669], [9.497, 9.999, 23.561], [6.701, 10.302, 21.238], [4.043, 9.831, 21.262], [5.827, 6.197, 17.851], [1.582, 8.247, 24.67], [6.834, 8.248, 24.661], [1.354, 6.328, 21.246], [8.07, 1.262, 23.08], [5.679, 3.0, 25.098], [7.64, 6.164, 17.199], [8.168, 1.26, 20.834], [2.821, 4.74, 23.089], [8.864, 7.654, 16.141], [1.574, 1.25, 24.677], [8.422, 5.636, 19.015], [1.577, 10.138, 20.797], [4.684, 1.369, 19.887], [6.232, 5.21, 20.558], [0.832, 4.451, 16.871], [0.426, 2.998, 25.1], [5.35, 4.746, 23.285], [2.479, 4.718, 21.017], [0.285, 2.706, 19.419], [4.244, 6.498, 23.568], [0.101, 4.745, 23.287], [5.689, 6.503, 25.09], [7.799, 1.586, 16.57], [0.914, 4.633, 19.027], [2.833, 8.25, 23.086], [5.348, 1.252, 23.285], [4.232, 2.999, 23.577], [8.431, 2.999, 19.152], [2.784, 1.256, 20.897], [1.086, 8.088, 19.597], [5.69, 9.996, 25.091], [8.948, 6.524, 21.384], [5.359, 8.25, 23.274], [1.496, 2.935, 21.099], [6.827, 1.251, 24.669], [9.413, 3.064, 21.374], [4.244, 10.0, 23.569], [0.194, 9.752, 19.143], [2.87, 3.001, 25.058], [2.451, 8.153, 21.028], [8.071, 4.739, 23.081], [8.106, 4.606, 20.856], [0.437, 6.502, 25.094], [9.19, 9.951, 21.475], [2.878, 10.001, 25.042], [3.941, 3.102, 21.52], [0.1, 1.252, 23.286], [2.819, 1.262, 23.091], [5.0, 6.514, 19.593], [3.926, 6.566, 21.436], [1.576, 4.745, 24.676], [8.121, 3.0, 25.049], [3.845, 4.738, 19.485], [0.111, 8.249, 23.277], [5.031, 1.717, 15.765], [8.084, 8.25, 23.076], [5.331, 3.366, 20.106], [7.947, 8.466, 20.959], [6.869, 2.834, 21.189], [0.436, 9.995, 25.093], [1.031, 3.725, 14.785], [0.036, 2.798, 17.365], [3.486, 7.852, 19.223], [0.9, 10.326, 15.732], [7.124, 9.559, 16.151], [6.675, 0.849, 14.703], [4.653, 6.942, 14.958], [2.743, 0.822, 16.121], [0.323, 6.497, 17.321], [2.116, 1.722, 18.998], [6.706, 6.808, 15.453], [6.098, 8.268, 19.978], [1.349, 2.135, 11.464], [9.073, 8.442, 19.289], [7.641, 8.181, 14.724], [0.742, 8.307, 15.182], [7.99, 4.336, 16.6], [2.771, 3.776, 16.603], [10.306, 5.708, 15.129], [5.404, 10.068, 20.006], [2.62, 6.634, 12.554], [3.963, 1.75, 17.645], [8.017, 10.46, 17.362], [10.354, 6.486, 19.578], [7.563, 2.996, 17.616], [8.337, 9.789, 13.914], [5.861, 3.024, 18.137], [4.53, 10.086, 18.308], [3.303, 8.893, 17.793], [0.9, 5.442, 12.616], [5.979, 8.669, 13.938], [3.605, 1.363, 14.652], [7.294, 10.759, 18.94], [9.872, 0.987, 19.703], [9.759, 10.241, 17.241]]}, "run_times": ["melt and quench of 2 cells with the learned potential PET-MAD, 64 runs (177 atoms): 4,263 to 6,006 s each on 4 vCPUs (AMD EPYC).", "r²SCAN relaxation, 127 runs (177 atoms): 154 to 1,325 s each on 16 vCPUs (AMD EPYC, Intel Xeon).", "HSE06 single point, 4 runs (177 atoms): 616 to 988 s each on 16 vCPUs (AMD EPYC, Intel Xeon).", "r²SCAN relaxation (177 atoms): 655 s on 16 vCPUs (Intel Xeon)."]}